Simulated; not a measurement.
{"formula": "BiSBr", "space_group": "Pnma", "property": "relaxed structure and ground state", "method": {"name": "LAK", "program": "VASP 6.6.1", "in_general": "The crystal is relaxed with density functional theory in VASP, a plane-wave PAW code, using LAK, a meta-GGA functional, with spin. DFT starts from a learned potential's guess (PET-MAD or PET-OMat) where that lies near the starting structure, and from the starting structure too where the guess goes far. A few collinear magnetic orders are tried wherever a moment survives, and the relaxation keeps the starting symmetry unless such an order lowers it. All this is at 0 K, for perfectly ordered crystals, without zero-point energy, spin–orbit coupling, a Hubbard U or long-range dispersion forces. VASP gives the energies, forces and stresses, and our own optimiser moves the atoms and the cell, with the stress corrected for the finite cutoff.", "caveats": ["Spin–orbit coupling, which is left out, may narrow this gap. In our tests on 266 insulators with bismuth, pooled over methods from PBE and r²SCAN to hybrids and G₀W₀, it took 0.45 eV off the gap in the median, and up to 1.7."]}, "values": {"volume_Å3_per_atom": 29.98, "density_g_per_cm3": 5.93, "formation_energy_eV_per_atom": -0.613, "band_gap_eV": 2.5, "least_direct_gap_eV": 2.51, "magnetic_order": "none"}, "structure": {"cell": {"a": 8.511, "b": 4.173, "c": 10.131}, "sites": [["Bi", "4c", 0.1288, 0.25, 0.131], ["S", "4c", 0.3375, 0.25, 0.4535], ["Br", "4c", 0.0097, 0.25, 0.677]], "relaxed_in": "LAK", "starting_structure": "a calculated one from the Materials Project", "before_relaxation": {"space_group": "Pnma", "cell": {"a": 8.39, "b": 4.085, "c": 10.011}, "sites": [["Bi", "4c", 0.128, 0.25, 0.1326], ["S", "4c", 0.3347, 0.25, 0.4524], ["Br", "4c", 0.0126, 0.25, 0.6789]]}}, "notes_on_the_results": {"notes": ["Relaxed BiSBr: space group Pnma, 12 atoms in the primitive cell, 29.98 Å³ per atom, 5.93 g/cm³", "Neighbours: Bi has 3 S (1 at 2.62 and 2 at 2.77 Å) and 2 Br at 3.09 Å. S has 3 Bi (1 at 2.62 and 2 at 2.77 Å). Br has 2 Bi at 3.09 Å (85° apart).", "The strongest bonds, judged by their lengths, form chains, and the shortest contact between those is S–Br at 3.59 Å.", "Formation energy: −0.613 eV per atom, from rhombohedral Bi (space group R-3m), orthorhombic S₈ (space group Fddd) and solid Br₂ (space group Cmce).", "Magnetism: no moments survive from a start with parallel spins.", "Band gap (LAK): 2.50 eV, indirect, from a point near k = (0.37, 0, 0.01) to a point near k = (0.25, 0, 0.33). At their nearest, the two edges' k-points lie 0.22 Å⁻¹ apart. The least direct gap is 2.51 eV, at a point near k = (0.25, 0, 0.33). Spin–orbit coupling, which is left out, may narrow this gap. In our tests on 266 insulators with bismuth, pooled over methods from PBE and r²SCAN to hybrids and G₀W₀, it took 0.45 eV off the gap in the median, and up to 1.7. Here k is in the reciprocal axes of the conventional cell."]}, "run_times": {"this_calculation": ["VASP, LAK single point (12 atoms, 16 k-points, spin-polarised, light settings): 2.9 min on 4 vCPUs (AMD EPYC).", "The learned potential PET-OMat, finite-difference Hessian to precondition DFT's relaxation, 2 runs (12 atoms): 13 s each on 4 vCPUs (AMD EPYC).", "VASP, LAK relaxation (12 atoms, 16 k-points, 5 steps): 9.6 min on 4 vCPUs (AMD EPYC).", "VASP, LAK relaxation (12 atoms, 60 k-points, 3 steps): 4.9 min on 16 vCPUs (Intel Xeon).", "VASP, LAK single point with band energies (12 atoms, 36 k-points, bands at 123 k-points): 14 min on 16 vCPUs (AMD EPYC).", "Together these used 5.9 vCPU-hours."]}}